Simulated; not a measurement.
{"formula": "Sr6YFe(BO3)6", "space_group": "R-3", "property": "electronic permittivity and Born charges", "method": {"name": "HSE06 perturbation theory, with the ions held, on the structure from r²SCAN+U (U = 2.5 eV on Fe), in its magnetic order", "program": "dft", "known_error": "In our tests of HSE06 on 15 magnetic insulators, beside four in which it gave no value or didn't finish, the electronic permittivity was typically 6% from the measured one, and no crystal's mean error was much over 10%, except in two compounds of Eu, whose values were 20 and 51% too high."}, "notes": ["The indices and the reflectance, at normal incidence, hold well below the gap and above the vibrations, and the polarisability is by Clausius and Mossotti's relation. A single permittivity is a mean over directions, and the single index and the reflectance follow from the mean electronic permittivity. The principal indices are listed lowest first, and the birefringence is their spread.", "Tensors have x along a and y in the plane of a and b, and a Born tensor is that of the atom at its site's listed position, with a row for each direction of the field. An element's sites are numbered in the structure's order.", "The structure's stability wasn't tested in HSE06.", "The remaining notes are on the crystal's structure and ground state.", "In our tests on oxides, the gap in r²SCAN with a U missed measured ones by 0.5 eV on average, and was about as often too wide as too narrow.", "r²SCAN+U can choose the wrong magnetic order, or give one to a crystal that really has none."], "caution": "The crystal's structure or ground state is in some doubt; see the notes after the results.", "values": {"electronic_permittivity": 3.07, "refractive_index": 1.75, "principal_refractive_indices": [1.743, 1.743, 1.774], "birefringence": 0.032, "reflectance_below_the_gap": 0.075, "electronic_polarisability_Å3_per_formula_unit": 38.5, "electronic_permittivity_tensor": [[3.04, 0, 0], [0, 3.04, 0], [0, 0, 3.15]], "born_charges_e": [{"site": "Sr", "mean": 2.52, "tensor": [[2.6, 0.25, 0.04], [0.23, 2.58, 0.05], [0.09, -0.1, 2.37]]}, {"site": "Y", "mean": 3.72, "tensor": [[3.41, -0.19, 0], [0.19, 3.41, 0], [0, 0, 4.35]]}, {"site": "Fe", "mean": 3.63, "tensor": [[3.58, -0.06, 0], [0.06, 3.58, 0], [0, 0, 3.74]]}, {"site": "B", "mean": 2.11, "tensor": [[2.12, -0.8, -0.07], [-0.93, 1.39, -0.69], [-0.28, -0.41, 2.82]]}, {"site": "O1", "mean": -1.92, "tensor": [[-2.1, 0.43, -0.25], [0.61, -1.92, 0.35], [-0.27, 0.26, -1.72]]}, {"site": "O2", "mean": -1.95, "tensor": [[-1.98, -0.01, -0.32], [-0.1, -1.73, -0.12], [-0.48, -0.08, -2.15]]}, {"site": "O3", "mean": -1.98, "tensor": [[-1.51, 0.18, -0.18], [0.15, -1.78, 0.66], [-0.13, 0.69, -2.65]]}]}, "structure": {"cell": {"a": 12.202, "c": 9.182}, "sites": [["Sr", "18f", 0.043, 0.4714, 0.3062], ["Y", "3a", 0, 0, 0], ["Fe", "3b", 0, 0, 0.5], ["B", "18f", 0.0574, 0.1939, 0.2403], ["O", "18f", 0.0055, 0.263, 0.1904], ["O", "18f", 0.0341, 0.872, 0.1496], ["O", "18f", 0.0461, 0.1596, 0.386]], "relaxed_in": "r²SCAN+U (U = 2.5 eV on Fe)", "starting_structure": "a calculated one from the Materials Cloud three-dimensional crystals database, as copied in the data set Massive Atomic Diversity"}, "ground_state": {"method": "r²SCAN+U", "program": "dft", "energy_above_hull_meV_per_atom": 0, "magnetic_order": "ferromagnetic", "kind_of_order_is_decided_in_this_method": false}, "notes_on_the_results": {"notes": ["The remaining notes are on the crystal's structure and ground state.", "The magnetic order is undecided, since the lowest states are too close to rank with confidence. The spins lie 7.7 Å or more apart and hardly couple, so they would be paramagnetic at all but the lowest temperatures."]}, "run_times": {"this_property": ["HSE06 single point (32 atoms, 3×3×3 k-mesh, spin-polarised): 84 s on 16 vCPUs (Intel Xeon).", "HSE06 DFPT permittivity and Born charges with their ground state (32 atoms, 3×3×3 k-mesh, spin-polarised): 19 min on 32 vCPUs (AMD EPYC).", "Together these used 10 vCPU-hours."]}}